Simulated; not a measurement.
{"formula": "BaTe", "space_group": "Fm-3m", "property": "the gap and the moments in a hybrid functional", "method": {"name": "a hybrid functional, starting from the crystal as relaxed in r²SCAN+rVV10", "program": "dft", "settings": {"hybrid": "PBE0"}, "run_in": "PBE0", "as_run": ["The DFT code calculated the crystal as relaxed in r²SCAN+rVV10, with no atom moved, in PBE0, which has 25% exact exchange at every range, with the rest of exchange and correlation from PBE."], "in_general": "Bands and any moments are made self-consistent in the hybrid from the ground state's magnetic order, with atoms held and without spin–orbit coupling. The less a crystal screens, the more exact exchange it needs. In our tests against 125 nonmagnetic solids' measured gaps, HSE06 was mostly nearer where PBE0 gave under 5 eV, which averaged 0.5 too wide. PBE0 was nearer above. Beyond 6.5 eV both fell short. The DFT code gives the levels and the moments, and our own scripts find the band edges among them.", "caveats": ["Spin–orbit coupling, which is left out, may narrow this gap. In our tests on 257 tellurides, pooled over methods from PBE and r²SCAN to hybrids and G₀W₀, it took 0.2 eV off the gap in the median, and up to 0.6."]}, "notes": ["The DFT code calculated the crystal as relaxed in r²SCAN+rVV10, with no atom moved, in PBE0, which has 25% exact exchange at every range, with the rest of exchange and correlation from PBE."], "structure": {"cell": {"a": 7.016}, "sites": [["Ba", "4a", 0, 0, 0], ["Te", "4b", 0.5, 0.5, 0.5]], "relaxed_in": "r²SCAN+rVV10", "starting_structure": "a measured one from the Crystallography Open Database"}, "values": {"band_gap_by_PBE0_in_eV": 2.95}, "notes_on_the_results": {"notes": ["Band gap (PBE0): 2.95 eV, indirect, from Γ to X. The least direct gap is 3.37 eV, at X. Spin–orbit coupling, which is left out, may narrow this gap. In our tests on 257 tellurides, pooled over methods from PBE and r²SCAN to hybrids and G₀W₀, it took 0.2 eV off the gap in the median, and up to 0.6. r²SCAN+rVV10's own gap is 1.91 eV, and its least direct gap is 2.28 eV."]}, "run_times": {"this_calculation": ["PBE0 single point with band energies (2 atoms, 5×5×5 k-mesh, bands at 1 k-point): 7 s on 16 vCPUs (Intel Xeon)."]}}